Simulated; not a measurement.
{"material": "amorphous C₅₅Si₄₅ at 2.660 g/cm³", "nominal_atomic_percent": {"C": 55.0, "Si": 45.0}, "how_its_cells_were_made": "Learned potentials (NEPs) cooled 6 melts of about 100 atoms (starting temperature 3500 to 4100 K) at 8 to 31 K/ps, at the stated density. Of several coolings of each, the amorphous one of lowest energy was annealed by the learned potential PET-MAD. The amorphous ones were 5 from the NEP fitted to PBEsol. VASP, in r²SCAN+rVV10 without spin, then relaxed each glass's atoms at 0 K. Springs hindered gas molecules from forming while it was hot. The density is an input. So fast a quench leaves far more dangling bonds than a real film has, and the composition may really crystallise or unmix.", "remarks": ["Some of these results are doubtful; see the notes after them."], "cells": 5, "density": {"method": "It's an input.", "g_per_cm3": 2.66}, "pressure": {"method": "The static pressure at that density, in r²SCAN+rVV10 by our DFT code.", "known_error": "It was within 1.5 GPa of VASP's in 19 films. It depends on the quench, and isn't a prediction of a deposited film's stress.", "caution": "Some of these results are doubtful; see the notes after them.", "gpa": -12.5, "notes_on_the_results": {"caution": ["At this density the quenched network is strongly stretched, so the values below aren't those of a film that is free of stress."]}}, "thermal_conductivity": {"method": "Calculated by the harmonic theory of Allen and Feldman, in r²SCAN+rVV10 without spin, by our plane-wave PAW DFT code. That relaxed each cell's atoms again at its volume, to 0.003 eV/Å, and found its force constants by perturbation theory, at 500 eV and the k-point (¼, ¼, ¼). They were interpolated to 4×4×4 wavevectors, with the long-ranged forces of the Born charges. Those forces are left out in cells 2, 3, 4 and 5, where the filled and empty levels at that k-point, which may be a defect's, lie within 0.5 eV, and the levels there are smeared by 0.05 eV. A mode's diffusivity sums its couplings to the others by the heat flux, and we gave that sum's delta function a Gaussian's standard deviation of 1.7 to 1.8 meV, which is four spacings of the lower half of the modes. The modes have Bose–Einstein statistics, and the structure is frozen at every temperature. Anharmonicity, the long free paths of sound waves, any electrons' heat and a film's interfaces are left out.", "known_error": "It failed its check, and can read far too low. For 17 films of silicon nitride, silicon and carbon at room temperature, it gave a median 0.7 of the measured value, and 0.4 to 1.0 for eight in ten. It told them apart no better than one constant does. Hydrogenated silicon came out at a third of the measured value, and a bulk diamond-like carbon at under a tenth. Three carbon films read 0.8 to 1.5 at room temperature, and 0.4 to 0.9 at 100 K.", "numerical_tests": "In tests on ten networks' cells, more k-points moved the value at 300 K by 1% or less, and the Born charges' forces by up to 3%. Twice the atoms raised silicon's by 11%. VASP's force constants, with our own sum, agreed within about 1% in one cell.", "cautions": ["Some of these results are doubtful; see the notes after them."], "at_300_k_w_per_m_k": 1.39, "its_standard_error_over_the_cells": 0.02, "by_cell_at_300_k_w_per_m_k": {"1": 1.44, "2": 1.41, "3": 1.44, "4": 1.34, "5": 1.34}, "thermal_diffusivity_at_300_k_mm2_per_s": 0.675, "by_temperature_w_per_m_k": {"100 K": 0.58, "150 K": 0.908, "200 K": 1.13, "250 K": 1.29, "300 K": 1.39, "400 K": 1.52, "500 K": 1.59, "600 K": 1.63}, "notes_on_the_results": {"cautions": ["In every cell, halving or doubling the Gaussian changes the value at 300 K by 14 to 21%.", "In every cell, halving or doubling the Gaussian changes the value at 100 K by 29 to 40%."]}}, "minimum_thermal_conductivity": {"method": "Cahill and Pohl's formula, for comparison, with the speeds of sound from Voigt's averages of VASP's r²SCAN+rVV10 elastic constants. For those a learned potential proposed how the ions follow a strain.", "known_error": "For 17 films, the value at 300 K was a median 0.75 of the measured one, and 0.55 to 1.5 for eight in ten. It told them apart no better than one constant does.", "longitudinal_and_transverse_speeds_km_per_s": [10.3, 6.65], "at_300_k_w_per_m_k": 1.6, "at_high_temperature_w_per_m_k": 2.5}, "thermodynamics": {"method": "Our harmonic sums over the same r²SCAN+rVV10 modes of our DFT code, at constant volume.", "known_error": "They weren't checked against measurements. They leave out anharmonicity, expansion, the glass transition and the configurational entropy.", "heat_capacity_j_per_g_k": {"100 K": 0.159, "150 K": 0.338, "200 K": 0.511, "250 K": 0.658, "300 K": 0.776, "400 K": 0.942, "500 K": 1.04, "600 K": 1.11}, "vibrational_entropy_at_300_k_j_per_k_and_mole_of_atoms": 10.4, "zero_point_energy_mev_per_atom": 101.0}, "vibrations": {"method": "Our sums over the same harmonic r²SCAN+rVV10 modes and Allen–Feldman diffusivities of our DFT code, with the cells pooled. A participation ratio is 1 where all atoms share a mode's energy equally.", "known_error": "They weren't checked against measurements. In four cells of various glasses, VASP's wavenumbers agreed within about 5 cm⁻¹ (root mean square). So small a cell describes the lowest band poorly, and overstates a localised mode's participation ratio.", "columns": ["per cent of the modes", "their mean diffusivity in mm²/s", "per cent of the conductivity at 300 K", "their mean participation ratio at Γ", "per cent of the infrared intensity at Γ, by the Born charges of cell 1"], "by_wavenumber_per_cm": {"0 to 100": [0.4, 7.486, 6.9, null, 0.0], "100 to 200": [4.5, 2.384, 25.4, 0.41, 0.2], "200 to 300": [13.3, 0.873, 25.5, 0.42, 0.9], "300 to 400": [16.2, 0.697, 22.3, 0.4, 1.6], "400 to 500": [12.6, 0.509, 11.0, 0.43, 4.9], "500 to 600": [12.9, 0.247, 4.6, 0.36, 12.0], "600 to 700": [13.1, 0.153, 2.3, 0.25, 30.7], "700 to 800": [12.3, 0.115, 1.3, 0.19, 28.1], "800 to 900": [8.8, 0.075, 0.5, 0.11, 13.9], "900 to 1000": [3.1, 0.018, 0.0, 0.05, 2.8], "1000 to 1100": [0.9, 0.006, 0.0, 0.02, 2.2], "1100 to 1200": [0.3, 0.009, 0.0, 0.03, 2.2], "1200 to 1300": [0.1, 0.0, 0.0, 0.02, 0.0], "1300 to 1400": [0.7, 0.0, 0.0, 0.02, 0.3], "1400 to 1500": [0.7, 0.004, 0.0, 0.02, 0.2], "1500 to 1600": [0.1, 0.0, 0.0, 0.02, 0.0]}}, "notes_on_the_results": {"remarks": ["1 of the 6 melts ended with crystallites or stacked layers, and is left out."]}, "run_times": ["r²SCAN+rVV10 relaxation, perturbation theory with a field and Allen–Feldman sums in our DFT code (100 atoms): 523 s on 16 vCPUs (AMD EPYC).", "r²SCAN+rVV10 relaxation, perturbation theory and Allen–Feldman sums in our DFT code, 4 runs (100 atoms): 401 to 535 s each on 16 vCPUs (AMD EPYC)."]}